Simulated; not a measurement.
{"series": "On ScF₃(100) at its sixfold site, one Sc atom takes 1 of an anionic ligand in exchange for the surface's halide", "what_changes": "the ligand", "about": "These values are gathered from the members' own records, and the series may have further members that aren't given here. A pair of members is compared in the methods that have both. The methods disagree on it if two put it in opposite orders, each by more than any stated margin, and it's otherwise too close to tell if one is within that margin. Signs are counted likewise. A percentage is null where the mean size is within the margin. Agreement between methods doesn't show that they're right.", "quantities": [{"quantity": "the energy to take up the last ligand from its acid, in eV", "methods_and_checks": ["A model of a step in thermal atomic layer etching. Materials and reagents are varied systematically, so this pair needn't be a known or workable etch. Each value is the energy of its equation's right side less the left, so a large positive one is a very unfavourable step. What isn't in square brackets is a gas. Each gas is the one written molecule, though some would condense or form dimers, as those of Al and Ga do strongly. Plane-wave PAW DFT, with no zero-point terms. Learned potentials proposed the structures, r²SCAN+rVV10 converged them, and any other method is a single point on those. RPBE has no dispersion term, so can put a state that dispersion binds, as it does a large adsorbed molecule, far too high. This sort missed our check against the temperatures at which chlorosilanes and TiCl₄ begin to etch fluoride powders, which tests only an order. Over 17 cases, the energy of an atom's whole removal from one flat face in r²SCAN+rVV10 put 28 of 38 like pairs (74%) in the measured order, where the mark was 75% and chance gives 50%. Those cases rest on seven slabs, and no other ligand or sort of surface was tested. With two or more ligands on the atom, one search alone can miss a far lower form. "], "members": [{"member": "Br", "note": "[surface] + HBr → [Sc with 1 Br] + HF. Its own record lists a doubt.", "r²SCAN+rVV10": -0.04, "HSE06-D3(BJ)": -0.08, "rev-vdW-DF2": 0.08, "RPBE": 0.28, "ωB97M-V": -0.09}, {"member": "CH₃", "note": "[surface] + CH₄ → [Sc with 1 CH₃] + HF. Its own record lists a doubt.", "r²SCAN+rVV10": 2.71, "HSE06-D3(BJ)": 2.55, "rev-vdW-DF2": 2.64, "RPBE": 2.62, "ωB97M-V": 2.61}, {"member": "Cl", "note": "[surface] + HCl → [Sc with 1 Cl] + HF. Its own record lists a doubt.", "r²SCAN+rVV10": 0.04, "HSE06-D3(BJ)": 0.04, "rev-vdW-DF2": 0.13, "RPBE": 0.32, "ωB97M-V": -0.02}, {"member": "HCOO", "note": "[surface] + HCOOH → [Sc with 1 HCOO] + HF. Its own record lists a doubt.", "r²SCAN+rVV10": -0.75, "HSE06-D3(BJ)": -0.73, "rev-vdW-DF2": -0.62, "RPBE": -0.24, "ωB97M-V": -0.82}, {"member": "I", "note": "[surface] + HI → [Sc with 1 I] + HF. Its own record lists a doubt.", "r²SCAN+rVV10": -0.01, "HSE06-D3(BJ)": 0.08, "rev-vdW-DF2": 0.3, "RPBE": 0.94, "ωB97M-V": -0.05}, {"member": "Me₂amd", "note": "[surface] + H(Me₂amd) → [Sc with 1 Me₂amd] + HF. Me₂amd is N,N'-dimethylacetamidinate. Its own record lists a doubt.", "r²SCAN+rVV10": -0.22, "HSE06-D3(BJ)": -0.24, "rev-vdW-DF2": -0.08, "RPBE": 0.68, "ωB97M-V": -0.25}, {"member": "NMe₂", "note": "[surface] + HNMe₂ → [Sc with 1 NMe₂] + HF. NMe₂ is dimethylamide. Its own record lists a doubt.", "r²SCAN+rVV10": 1.1, "HSE06-D3(BJ)": 1.16, "rev-vdW-DF2": 1.16, "RPBE": 1.74, "ωB97M-V": 1.04}, {"member": "OCH₃", "note": "[surface] + CH₃OH → [Sc with 1 OCH₃] + HF. Its own record lists a doubt.", "r²SCAN+rVV10": 0.32, "HSE06-D3(BJ)": 0.4, "rev-vdW-DF2": 0.34, "RPBE": 0.66, "ωB97M-V": 0.26}, {"member": "acac", "note": "[surface] + Hacac → [Sc with 1 acac] + HF. acac is acetylacetonate. Its own record lists a doubt.", "r²SCAN+rVV10": -0.88, "HSE06-D3(BJ)": -0.93, "rev-vdW-DF2": -0.73, "RPBE": -0.15, "ωB97M-V": -0.99}], "agreement": {"margin": 0.03, "all methods but RPBE": {"on_each_member's_sign": {"agree": 6, "disagree": 2, "too_close_to_tell": 1}, "on_each_pair's_order": {"agree": 34, "disagree": 1, "too_close_to_tell": 1}}, "all methods": {"on_each_member's_sign": {"agree": 5, "disagree": 3, "too_close_to_tell": 1}, "on_each_pair's_order": {"agree": 29, "disagree": 5, "too_close_to_tell": 2}}, "HSE06-D3(BJ) against r²SCAN+rVV10": {"on_each_member's_sign": {"agree": 8, "disagree": 0, "too_close_to_tell": 1}, "on_each_pair's_order": {"agree": 34, "disagree": 1, "too_close_to_tell": 1}, "mean_difference": -0.00222, "mean_absolute_difference_as_percent_of_the_mean_size": 8.6, "mean_absolute_difference_in_changes_between_members_as_percent_of_their_mean_size": 7.7}, "rev-vdW-DF2 against r²SCAN+rVV10": {"on_each_member's_sign": {"agree": 7, "disagree": 1, "too_close_to_tell": 1}, "on_each_pair's_order": {"agree": 34, "disagree": 1, "too_close_to_tell": 1}, "mean_difference": 0.106, "mean_absolute_difference_as_percent_of_the_mean_size": 18.0, "mean_absolute_difference_in_changes_between_members_as_percent_of_their_mean_size": 10.0}, "ωB97M-V against r²SCAN+rVV10": {"on_each_member's_sign": {"agree": 7, "disagree": 0, "too_close_to_tell": 2}, "on_each_pair's_order": {"agree": 34, "disagree": 0, "too_close_to_tell": 2}, "mean_difference": -0.0644, "mean_absolute_difference_as_percent_of_the_mean_size": 9.6, "mean_absolute_difference_in_changes_between_members_as_percent_of_their_mean_size": 2.6}, "RPBE against r²SCAN+rVV10": {"on_each_member's_sign": {"agree": 6, "disagree": 2, "too_close_to_tell": 1}, "on_each_pair's_order": {"agree": 29, "disagree": 5, "too_close_to_tell": 2}, "mean_difference": 0.509, "mean_absolute_difference_as_percent_of_the_mean_size": 78.4, "mean_absolute_difference_in_changes_between_members_as_percent_of_their_mean_size": 33.9}}}, {"quantity": "the energy for the atom to leave with its ligands, in eV", "methods_and_checks": ["A model of a step in thermal atomic layer etching. Materials and reagents are varied systematically, so this pair needn't be a known or workable etch. Each value is the energy of its equation's right side less the left, so a large positive one is a very unfavourable step. What isn't in square brackets is a gas. Each gas is the one written molecule, though some would condense or form dimers, as those of Al and Ga do strongly. Plane-wave PAW DFT, with no zero-point terms. Learned potentials proposed the structures, r²SCAN+rVV10 converged them, and any other method is a single point on those. RPBE has no dispersion term, so can put a state that dispersion binds, as it does a large adsorbed molecule, far too high. This sort missed our check against the temperatures at which chlorosilanes and TiCl₄ begin to etch fluoride powders, which tests only an order. Over 17 cases, the energy of an atom's whole removal from one flat face in r²SCAN+rVV10 put 28 of 38 like pairs (74%) in the measured order, where the mark was 75% and chance gives 50%. Those cases rest on seven slabs, and no other ligand or sort of surface was tested. With two or more ligands on the atom, one search alone can miss a far lower form. "], "members": [{"member": "Br", "note": "[Sc with 1 Br] → [vacancy] + ScF₂Br. Its own record lists a doubt.", "r²SCAN+rVV10": 4.67, "HSE06-D3(BJ)": 5.15, "rev-vdW-DF2": 4.4, "RPBE": 4.02, "ωB97M-V": 4.75}, {"member": "CH₃", "note": "[Sc with 1 CH₃] → [vacancy] + ScF₂(CH₃). Its own record lists a doubt.", "r²SCAN+rVV10": 4.53, "HSE06-D3(BJ)": 5.06, "rev-vdW-DF2": 4.32, "RPBE": 4.15, "ωB97M-V": 4.55}, {"member": "Cl", "note": "[Sc with 1 Cl] → [vacancy] + ScF₂Cl. Its own record lists a doubt.", "r²SCAN+rVV10": 4.63, "HSE06-D3(BJ)": 5.09, "rev-vdW-DF2": 4.37, "RPBE": 4.01, "ωB97M-V": 4.71}, {"member": "HCOO", "note": "[Sc with 1 HCOO] → [vacancy] + ScF₂(HCOO). Its own record lists a doubt.", "r²SCAN+rVV10": 4.94, "HSE06-D3(BJ)": 5.43, "rev-vdW-DF2": 4.65, "RPBE": 4.24, "ωB97M-V": 5.04}, {"member": "I", "note": "[Sc with 1 I] → [vacancy] + ScF₂I. Its own record lists a doubt.", "r²SCAN+rVV10": 4.74, "HSE06-D3(BJ)": 5.08, "rev-vdW-DF2": 4.29, "RPBE": 3.46, "ωB97M-V": 4.82}, {"member": "Me₂amd", "note": "[Sc with 1 Me₂amd] → [vacancy] + ScF₂(Me₂amd). Its own record lists a doubt.", "r²SCAN+rVV10": 4.69, "HSE06-D3(BJ)": 5.15, "rev-vdW-DF2": 4.36, "RPBE": 3.61, "ωB97M-V": 4.73}, {"member": "NMe₂", "note": "[Sc with 1 NMe₂] → [vacancy] + ScF₂(NMe₂). Its own record lists a doubt.", "r²SCAN+rVV10": 4.68, "HSE06-D3(BJ)": 5.08, "rev-vdW-DF2": 4.35, "RPBE": 3.68, "ωB97M-V": 4.79}, {"member": "OCH₃", "note": "[Sc with 1 OCH₃] → [vacancy] + ScF₂(OCH₃). Its own record lists a doubt.", "r²SCAN+rVV10": 4.75, "HSE06-D3(BJ)": 5.13, "rev-vdW-DF2": 4.47, "RPBE": 4.06, "ωB97M-V": 4.81}, {"member": "acac", "note": "[Sc with 1 acac] → [vacancy] + ScF₂(acac). Its own record lists a doubt.", "r²SCAN+rVV10": 4.54, "HSE06-D3(BJ)": 5.07, "rev-vdW-DF2": 4.26, "RPBE": 3.69, "ωB97M-V": 4.62}], "agreement": {"margin": 0.03, "all methods but RPBE": {"on_each_member's_sign": {"agree": 9, "disagree": 0}, "on_each_pair's_order": {"agree": 15, "disagree": 7, "too_close_to_tell": 14}}, "all methods": {"on_each_member's_sign": {"agree": 9, "disagree": 0}, "on_each_pair's_order": {"agree": 11, "disagree": 17, "too_close_to_tell": 8}}, "HSE06-D3(BJ) against r²SCAN+rVV10": {"on_each_member's_sign": {"agree": 9, "disagree": 0}, "on_each_pair's_order": {"agree": 18, "disagree": 2, "too_close_to_tell": 16}, "mean_difference": 0.452, "mean_absolute_difference_as_percent_of_the_mean_size": 9.7, "mean_absolute_difference_in_changes_between_members_as_percent_of_their_mean_size": 56.2}, "rev-vdW-DF2 against r²SCAN+rVV10": {"on_each_member's_sign": {"agree": 9, "disagree": 0}, "on_each_pair's_order": {"agree": 21, "disagree": 4, "too_close_to_tell": 11}, "mean_difference": -0.3, "mean_absolute_difference_as_percent_of_the_mean_size": 6.4, "mean_absolute_difference_in_changes_between_members_as_percent_of_their_mean_size": 51.8}, "ωB97M-V against r²SCAN+rVV10": {"on_each_member's_sign": {"agree": 9, "disagree": 0}, "on_each_pair's_order": {"agree": 28, "disagree": 0, "too_close_to_tell": 8}, "mean_difference": 0.0722, "mean_absolute_difference_as_percent_of_the_mean_size": 1.5, "mean_absolute_difference_in_changes_between_members_as_percent_of_their_mean_size": 23.1}, "RPBE against r²SCAN+rVV10": {"on_each_member's_sign": {"agree": 9, "disagree": 0}, "on_each_pair's_order": {"agree": 15, "disagree": 14, "too_close_to_tell": 7}, "mean_difference": -0.806, "mean_absolute_difference_as_percent_of_the_mean_size": 17.2, "mean_absolute_difference_in_changes_between_members_as_percent_of_their_mean_size": 232.7}}}, {"quantity": "the energy of the whole removal from this site, in eV", "methods_and_checks": ["A model of a step in thermal atomic layer etching. Materials and reagents are varied systematically, so this pair needn't be a known or workable etch. Each value is the energy of its equation's right side less the left, so a large positive one is a very unfavourable step. What isn't in square brackets is a gas. Each gas is the one written molecule, though some would condense or form dimers, as those of Al and Ga do strongly. Plane-wave PAW DFT, with no zero-point terms. Learned potentials proposed the structures, r²SCAN+rVV10 converged them, and any other method is a single point on those. RPBE has no dispersion term, so can put a state that dispersion binds, as it does a large adsorbed molecule, far too high. This sort missed our check against the temperatures at which chlorosilanes and TiCl₄ begin to etch fluoride powders, which tests only an order. Over 17 cases, the energy of an atom's whole removal from one flat face in r²SCAN+rVV10 put 28 of 38 like pairs (74%) in the measured order, where the mark was 75% and chance gives 50%. Those cases rest on seven slabs, and no other ligand or sort of surface was tested. With two or more ligands on the atom, one search alone can miss a far lower form. "], "members": [{"member": "Br", "note": "[surface] + HBr → [vacancy] + ScF₂Br + HF. Its own record lists a doubt.", "r²SCAN+rVV10": 4.63, "HSE06-D3(BJ)": 5.08, "rev-vdW-DF2": 4.48, "RPBE": 4.3, "ωB97M-V": 4.66}, {"member": "CH₃", "note": "[surface] + CH₄ → [vacancy] + ScF₂(CH₃) + HF. Its own record lists a doubt.", "r²SCAN+rVV10": 7.23, "HSE06-D3(BJ)": 7.6, "rev-vdW-DF2": 6.96, "RPBE": 6.77, "ωB97M-V": 7.16}, {"member": "Cl", "note": "[surface] + HCl → [vacancy] + ScF₂Cl + HF. Its own record lists a doubt.", "r²SCAN+rVV10": 4.67, "HSE06-D3(BJ)": 5.13, "rev-vdW-DF2": 4.5, "RPBE": 4.33, "ωB97M-V": 4.69}, {"member": "HCOO", "note": "[surface] + HCOOH → [vacancy] + ScF₂(HCOO) + HF. Its own record lists a doubt.", "r²SCAN+rVV10": 4.19, "HSE06-D3(BJ)": 4.7, "rev-vdW-DF2": 4.03, "RPBE": 4.0, "ωB97M-V": 4.22}, {"member": "I", "note": "[surface] + HI → [vacancy] + ScF₂I + HF. Its own record lists a doubt.", "r²SCAN+rVV10": 4.73, "HSE06-D3(BJ)": 5.16, "rev-vdW-DF2": 4.59, "RPBE": 4.4, "ωB97M-V": 4.77}, {"member": "Me₂amd", "note": "[surface] + H(Me₂amd) → [vacancy] + ScF₂(Me₂amd) + HF. Its own record lists a doubt.", "r²SCAN+rVV10": 4.47, "HSE06-D3(BJ)": 4.91, "rev-vdW-DF2": 4.28, "RPBE": 4.29, "ωB97M-V": 4.48}, {"member": "NMe₂", "note": "[surface] + HNMe₂ → [vacancy] + ScF₂(NMe₂) + HF. Its own record lists a doubt.", "r²SCAN+rVV10": 5.79, "HSE06-D3(BJ)": 6.24, "rev-vdW-DF2": 5.5, "RPBE": 5.42, "ωB97M-V": 5.83}, {"member": "OCH₃", "note": "[surface] + CH₃OH → [vacancy] + ScF₂(OCH₃) + HF. Its own record lists a doubt.", "r²SCAN+rVV10": 5.07, "HSE06-D3(BJ)": 5.53, "rev-vdW-DF2": 4.81, "RPBE": 4.72, "ωB97M-V": 5.07}, {"member": "acac", "note": "[surface] + Hacac → [vacancy] + ScF₂(acac) + HF. Its own record lists a doubt.", "r²SCAN+rVV10": 3.66, "HSE06-D3(BJ)": 4.14, "rev-vdW-DF2": 3.53, "RPBE": 3.53, "ωB97M-V": 3.63}], "agreement": {"margin": 0.03, "all methods but RPBE": {"on_each_member's_sign": {"agree": 9, "disagree": 0}, "on_each_pair's_order": {"agree": 34, "disagree": 0, "too_close_to_tell": 2}}, "all methods": {"on_each_member's_sign": {"agree": 9, "disagree": 0}, "on_each_pair's_order": {"agree": 33, "disagree": 0, "too_close_to_tell": 3}}, "HSE06-D3(BJ) against r²SCAN+rVV10": {"on_each_member's_sign": {"agree": 9, "disagree": 0}, "on_each_pair's_order": {"agree": 35, "disagree": 0, "too_close_to_tell": 1}, "mean_difference": 0.45, "mean_absolute_difference_as_percent_of_the_mean_size": 9.1, "mean_absolute_difference_in_changes_between_members_as_percent_of_their_mean_size": 3.7}, "rev-vdW-DF2 against r²SCAN+rVV10": {"on_each_member's_sign": {"agree": 9, "disagree": 0}, "on_each_pair's_order": {"agree": 35, "disagree": 0, "too_close_to_tell": 1}, "mean_difference": -0.196, "mean_absolute_difference_as_percent_of_the_mean_size": 4.0, "mean_absolute_difference_in_changes_between_members_as_percent_of_their_mean_size": 6.3}, "ωB97M-V against r²SCAN+rVV10": {"on_each_member's_sign": {"agree": 9, "disagree": 0}, "on_each_pair's_order": {"agree": 35, "disagree": 0, "too_close_to_tell": 1}, "mean_difference": 0.00778, "mean_absolute_difference_as_percent_of_the_mean_size": 0.6, "mean_absolute_difference_in_changes_between_members_as_percent_of_their_mean_size": 3.6}, "RPBE against r²SCAN+rVV10": {"on_each_member's_sign": {"agree": 9, "disagree": 0}, "on_each_pair's_order": {"agree": 34, "disagree": 0, "too_close_to_tell": 2}, "mean_difference": -0.298, "mean_absolute_difference_as_percent_of_the_mean_size": 6.0, "mean_absolute_difference_in_changes_between_members_as_percent_of_their_mean_size": 10.9}}}, {"quantity": "the energy of the whole removal from the bulk crystal, in eV", "methods_and_checks": ["A model of a step in thermal atomic layer etching. Materials and reagents are varied systematically, so this pair needn't be a known or workable etch. Each value is the energy of its equation's right side less the left, so a large positive one is a very unfavourable step. What isn't in square brackets is a gas. Each gas is the one written molecule, though some would condense or form dimers, as those of Al and Ga do strongly. Plane-wave PAW DFT, with no zero-point terms. Learned potentials proposed the structures, r²SCAN+rVV10 converged them, and any other method is a single point on those. RPBE has no dispersion term, so can put a state that dispersion binds, as it does a large adsorbed molecule, far too high. This sort missed our check against the temperatures at which chlorosilanes and TiCl₄ begin to etch fluoride powders, which tests only an order. Over 17 cases, the energy of an atom's whole removal from one flat face in r²SCAN+rVV10 put 28 of 38 like pairs (74%) in the measured order, where the mark was 75% and chance gives 50%. Those cases rest on seven slabs, and no other ligand or sort of surface was tested. With two or more ligands on the atom, one search alone can miss a far lower form. "], "members": [{"member": "Br", "note": "[Sc's share of the crystal] + HBr → ScF₂Br + HF. Its own record lists a doubt.", "r²SCAN+rVV10": 3.82, "HSE06-D3(BJ)": 3.7, "rev-vdW-DF2": 3.4, "RPBE": 2.59, "ωB97M-V": 3.86}, {"member": "CH₃", "note": "[Sc's share of the crystal] + CH₄ → ScF₂(CH₃) + HF. Its own record lists a doubt.", "r²SCAN+rVV10": 6.42, "HSE06-D3(BJ)": 6.23, "rev-vdW-DF2": 5.89, "RPBE": 5.05, "ωB97M-V": 6.35}, {"member": "Cl", "note": "[Sc's share of the crystal] + HCl → ScF₂Cl + HF. Its own record lists a doubt.", "r²SCAN+rVV10": 3.86, "HSE06-D3(BJ)": 3.75, "rev-vdW-DF2": 3.43, "RPBE": 2.62, "ωB97M-V": 3.89}, {"member": "HCOO", "note": "[Sc's share of the crystal] + HCOOH → ScF₂(HCOO) + HF. Its own record lists a doubt.", "r²SCAN+rVV10": 3.38, "HSE06-D3(BJ)": 3.32, "rev-vdW-DF2": 2.95, "RPBE": 2.28, "ωB97M-V": 3.41}, {"member": "I", "note": "[Sc's share of the crystal] + HI → ScF₂I + HF. Its own record lists a doubt.", "r²SCAN+rVV10": 3.92, "HSE06-D3(BJ)": 3.78, "rev-vdW-DF2": 3.52, "RPBE": 2.68, "ωB97M-V": 3.96}, {"member": "Me₂amd", "note": "[Sc's share of the crystal] + H(Me₂amd) → ScF₂(Me₂amd) + HF. Its own record lists a doubt.", "r²SCAN+rVV10": 3.66, "HSE06-D3(BJ)": 3.53, "rev-vdW-DF2": 3.2, "RPBE": 2.57, "ωB97M-V": 3.68}, {"member": "NMe₂", "note": "[Sc's share of the crystal] + HNMe₂ → ScF₂(NMe₂) + HF. Its own record lists a doubt.", "r²SCAN+rVV10": 4.98, "HSE06-D3(BJ)": 4.86, "rev-vdW-DF2": 4.43, "RPBE": 3.71, "ωB97M-V": 5.03}, {"member": "OCH₃", "note": "[Sc's share of the crystal] + CH₃OH → ScF₂(OCH₃) + HF. Its own record lists a doubt.", "r²SCAN+rVV10": 4.26, "HSE06-D3(BJ)": 4.16, "rev-vdW-DF2": 3.73, "RPBE": 3.0, "ωB97M-V": 4.27}, {"member": "acac", "note": "[Sc's share of the crystal] + Hacac → ScF₂(acac) + HF. Its own record lists a doubt.", "r²SCAN+rVV10": 2.86, "HSE06-D3(BJ)": 2.76, "rev-vdW-DF2": 2.45, "RPBE": 1.81, "ωB97M-V": 2.82}], "agreement": {"margin": 0.03, "all methods but RPBE": {"on_each_member's_sign": {"agree": 9, "disagree": 0}, "on_each_pair's_order": {"agree": 34, "disagree": 0, "too_close_to_tell": 2}}, "all methods": {"on_each_member's_sign": {"agree": 9, "disagree": 0}, "on_each_pair's_order": {"agree": 33, "disagree": 0, "too_close_to_tell": 3}}, "HSE06-D3(BJ) against r²SCAN+rVV10": {"on_each_member's_sign": {"agree": 9, "disagree": 0}, "on_each_pair's_order": {"agree": 35, "disagree": 0, "too_close_to_tell": 1}, "mean_difference": -0.119, "mean_absolute_difference_as_percent_of_the_mean_size": 2.9, "mean_absolute_difference_in_changes_between_members_as_percent_of_their_mean_size": 3.5}, "rev-vdW-DF2 against r²SCAN+rVV10": {"on_each_member's_sign": {"agree": 9, "disagree": 0}, "on_each_pair's_order": {"agree": 35, "disagree": 0, "too_close_to_tell": 1}, "mean_difference": -0.462, "mean_absolute_difference_as_percent_of_the_mean_size": 11.2, "mean_absolute_difference_in_changes_between_members_as_percent_of_their_mean_size": 5.9}, "ωB97M-V against r²SCAN+rVV10": {"on_each_member's_sign": {"agree": 9, "disagree": 0}, "on_each_pair's_order": {"agree": 35, "disagree": 0, "too_close_to_tell": 1}, "mean_difference": 0.0122, "mean_absolute_difference_as_percent_of_the_mean_size": 0.9, "mean_absolute_difference_in_changes_between_members_as_percent_of_their_mean_size": 3.9}, "RPBE against r²SCAN+rVV10": {"on_each_member's_sign": {"agree": 9, "disagree": 0}, "on_each_pair's_order": {"agree": 34, "disagree": 0, "too_close_to_tell": 2}, "mean_difference": -1.21, "mean_absolute_difference_as_percent_of_the_mean_size": 29.2, "mean_absolute_difference_in_changes_between_members_as_percent_of_their_mean_size": 10.6}}}]}